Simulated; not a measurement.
{"formula": "CsKAuH3", "space_group": "P6_3/mmc", "property": "electric field gradients and quadrupole couplings", "method": {"name": "r²SCAN", "program": "dft", "known_error": "These runs use's own PAW data, which differ from the ground state's."}, "notes": ["The gradients are for atoms at rest. Vzz is the tensor's principal value of largest size. A coupling is the size of eQVzz/h, for the isotope's tabulated quadrupole moment Q (Stone, IAEA, INDC(NDS)-0833, 2021).", "Spin–orbit coupling is left out, which can move the gradients at and beside Au. In our tests it moved some heavy elements' by next to nothing, and Bi's in Bi₂Se₃ by over half.", "Our tests had no ²H.", "The remaining notes are on the crystal's structure and ground state.", "The gap in r²SCAN is typically 20 to 30% too narrow, by our tests."], "values": {"sites": {"Cs": {"Vzz_1e21_V_per_m2": 9.14, "asymmetry": 0.0, "isotope": "133Cs", "quadrupole_coupling_size_MHz": 0.758, "highest_NQR_line_MHz": 0.162}, "K": {"Vzz_1e21_V_per_m2": 0.26, "asymmetry": 0.0, "isotope": "39K", "quadrupole_coupling_size_MHz": 0.386, "highest_NQR_line_MHz": 0.193}, "Au": {"Vzz_1e21_V_per_m2": 95.0, "asymmetry": 0.0, "Vzz_axis": "along c", "isotope": "197Au", "quadrupole_coupling_size_MHz": 1256, "highest_NQR_line_MHz": 628}, "H": {"Vzz_1e21_V_per_m2": 0.85, "asymmetry": 0.16, "isotope": "2H", "quadrupole_coupling_size_MHz": 0.059, "highest_NQR_line_MHz": 0.047}}}, "structure": {"cell": {"a": 6.621, "c": 7.14}, "sites": [["Cs", "2c", "1/3", "2/3", 0.25], ["K", "2a", 0, 0, 0], ["Au", "2d", "1/3", "2/3", 0.75], ["H", "6h", 0.8174, 0.6348, 0.25]], "relaxed_in": "r²SCAN", "starting_structure": "a calculated one from the Alexandria database"}, "ground_state": {"method": "r²SCAN", "program": "dft", "energy_above_hull_meV_per_atom": 45, "magnetic_order": "none"}, "notes_on_the_results": {"notes": ["By Löwdin's projections in the DFT code, Au's d orbitals hold 9.67 electrons, and dxy + dx²−y² − (dxz + dyz)/2 − dz² is −0.03, with z along the axis of Vzz. These counts move charge from anions to cations, so they compare only between sites with like neighbours, and to about 0.03 electron. A positive imbalance makes Vzz more positive, but uneven p orbitals, which aren't counted, often outweigh it.", "The gradient at Au is less sure than the known error says. Those of linear gold(I) were 11 to 38% too small, and those of square-planar gold(III) up to 1.9 mm/s off, most of all where the measured one is near zero."]}, "run_times": {"this_property": ["r²SCAN single point with electric field gradients (12 atoms, 6×6×6 k-mesh): 10 s on 4 vCPUs (Intel Xeon).", "r²SCAN single point (12 atoms, 6×6×6 k-mesh): 25 s on 4 vCPUs (Intel Xeon).", "Together these used 2.3 vCPU-minutes."]}}